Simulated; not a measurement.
{"formula": "PtP2O6", "space_group": "Pmna", "property": "point defect", "of": {"defect": "interstitial Cu"}, "method": {"name": "r²SCAN supercell at one k-point, searched from several starting structures in PBEsol, corrected for its size, and set against HSE06's band edges", "program": "VASP 6.6.1, with our DFT code for the band edges and the permittivity, and pydefect 0.10.1 for the correction", "known_error": "Twenty-nine levels of Ti to Cu, nearly all in tetrahedral semiconductors, were 0.2 eV from measured ones on average, but both in gaps of over 3.5 eV were 0.8 too high; formation energies were 0.5 eV off for Schottky and Frenkel pairs, nearly all in halides, and a like calculation of neutral oxygen vacancies was 0.8 eV off."}, "notes": ["Charges from +3 to −1 were calculated, in a supercell of 90 atoms whose images lie 9.7 Å apart. There, at one mean-value k-point, away from Γ, VASP relaxed eleven defect structures with PBEsol, and then, with r²SCAN, the best at each charge that the defect held. A relaxation stops, often at its first step in the second functional, once it is predicted to gain under 4 meV more in the first or 8 meV in the second, and that gain is counted. One that runs out of steps may have up to 50 meV left. The size correction (after Kumagai and Oba) uses a static permittivity of 4.2 to 5.4 by axis.", "The band edges are HSE06's, by our DFT code, 4.4 eV apart. Aligned by the mean electrostatic potential, HSE06's valence-band top lies 0.82 eV below r²SCAN's, and its conduction-band bottom 0.76 eV above r²SCAN's, whose gap is 2.81 eV with the supercell's settings. These values leave out spin–orbit coupling, which narrows the ground state's gap by 0.22 eV. Unless it is said below, a deep level stays put while those edges move, so its depth changes by that edge's shift.", "Each charge's spin was chosen at a k-point that splits degenerate levels, and in PBEsol unless another came close there, so a higher one may be the true one. Only its likeliest places were calculated, so a lower one may have been missed. Only the nearest neighbours are listed, so longer bonds may be left out.", "The remaining notes are on the crystal's structure and ground state.", "In our tests on compounds of Rh, Ir, Pd, Pt or Au with oxygen or a halogen, the gap in r²SCAN was typically 30 to 50% narrower than HSE06's, which may itself be too wide.", "With spin–orbit coupling a gap in r²SCAN is usually too narrow, so it needn't be nearer the real one than the gap without."], "caution": "Some of these results are doubtful; see the notes after them.", "values": {"stable_charges": null, "transition_levels": null, "formation_energy_with_fermi_level_at_valence_band_top_eV": null, "formation_energy_with_fermi_level_in_mid_gap_eV": null}, "structure": {"cell": {"a": 12.47, "b": 4.584, "c": 4.286}, "sites": [["Pt", "2a", 0, 0, 0], ["P", "4f", 0.1723, 0.5, 0], ["O", "4g", 0.25, 0.3531, 0.25], ["O", "8i", 0.114, 0.264, 0.8277]], "relaxed_in": "r²SCAN", "starting_structure": "a guess, made by putting other elements into another crystal's structure, and relaxing or resizing it with learned potentials"}, "ground_state": {"method": "r²SCAN", "program": "our DFT code", "energy_above_hull_meV_per_atom": 0, "magnetic_order": "none"}, "notes_on_the_results": {"notes": ["The defect's levels aren't settled, since at a charge of 0 a run didn't finish or didn't settle.", "The study goes on without counting those runs of the defect, so none of the numbers below is settled. That leaves no calculated state at a charge of 0, though one there may be stable. It may lie far lower, so any formation energy below may be far too high, and any charge beyond those that were calculated is a guess. As the Fermi level rises through the gap, the defect's charge goes from +1 to −1. (+1/−1) isn't settled: at a charge of 0, a state that holds its electron may be missing. Whatever that state's energy, the charges +1 and −1 cross 3.02 eV above the valence-band top and 1.37 eV below the conduction-band bottom, so the donor level is at least that deep. The charge of −1 may not be stable at all, since the state at a charge of 0 may lie lower.", "At a charge of +1, it has 4 O at 2.17 to 2.36 Å. At a charge of −1, with two unpaired electrons and 79% of the atoms' spin on two Pt, it has 2 O at 2.07 Å and 1 Pt at 2.42 Å.", "Formation energy, not settled: 3.27 eV with the Fermi level in mid-gap (1.08 eV at the valence-band top and 2.73 eV at the conduction-band bottom), under the conditions of growth that favour the defect most, with a chemical potential, counted from the element at 0 K, of −1.37 eV for Cu, in equilibrium with elemental Pt and solid CuP₂O₆ from the Materials Project.", "At a charge of 0 at least one starting structure didn't settle, or rearranged the whole cell, and is left out. Where Cu has a partly filled d or f shell, its levels are less sure, since r²SCAN misplaces such a shell. Not every starting structure settled in the search for a distortion that traps an electron at a charge of +1, so a lower state at a charge of 0 may have been missed.", "These further numbers aren't settled. At a charge of 0 the search for a trapped electron found one that is bound by 1.98 eV, but its level reached the gap's other edge, where this method can't follow it. The distortion that traps the electron costs 0.98 eV, so that its light would peak at 1.43 eV. With a calculated band mass of 4.1 free-electron masses, a hydrogen-like model would bind the electron at a charge of 0 by roughly 2.6 eV, though it doesn't hold for so tight an orbit."]}, "run_times": {"this_property": ["Our DFT code, r²SCAN single point (18 atoms, 40 k-points): 14 s on 4 vCPUs (Intel Xeon).", "Our DFT code, HSE06 single point with band energies (18 atoms, 36 k-points, bands at 6 k-points): 83 s on 16 vCPUs (AMD EPYC).", "Our DFT code, r²SCAN single point with band energies (18 atoms, 96 k-points, bands at 4 k-points): 17 s on 4 vCPUs (Intel Xeon).", "Our DFT code, r²SCAN DFPT Γ-point phonons, permittivity and Born charges with their ground state (18 atoms, 40 k-points, further k-points of its own for the field's response): 38 s on 16 vCPUs (AMD EPYC).", "pydefect, finite-size charge corrections, 19 runs: 2 to 4 s each on 4 vCPUs, summing to 48 s.", "Its runs, timed or not, include those on the perfect crystal, and any on an element, but not those behind its hull of competing phases."]}}